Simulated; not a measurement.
{"series": "Core levels after adsorption of the compounds MF5 on bare Cu(111)", "what_changes": "the central atom M", "about": "These values are gathered from the members' own records, and the series may have further members that aren't given here. A pair of members is compared in the methods that have both. The methods disagree on it if two put it in opposite orders, each by more than any stated margin, and it's otherwise too close to tell if one is within that margin. Signs are counted likewise. A percentage is null where the mean size is within the margin. Agreement between methods doesn't show that they're right.", "quantities": [{"quantity": "shift of the named atom's line from the free molecule's, in eV", "methods_and_checks": ["Plane-wave PAW DFT in VASP 6.6.1, as the difference of total energies with and without a core hole, corrected on a surface for the hole's periodic images. Each functional takes the same structure, which r²SCAN+rVV10 in our DFT code relaxed, mostly from a learned potential's proposal. Each element's binding energies are tied to one measured line, so the functionals' agreement on their size shows little, and it's their changes between members that test them. The runs have a frozen core, and on our test molecules r²SCAN's 2p shifts of Al, Si, P and S were on average 6 to 7% larger than all-electron PySCF's, by up to 0.6 eV, and some metals' were off by as large a share or more. A small shift whose initial- and final-state parts nearly cancel can be off by a larger one. A member with unlike atoms of an element gives the sort that its note names. Unless the quantity names an element, that atom can be of another element from one member to the next, as the one that binds comes first. Outside metals each face has its own zero, its vacuum level, so a change of binding energy between faces includes that of their potentials, and spectra wouldn't show it as it stands. Members can differ in their site and coverage, and their own records have the known errors."], "members": [{"member": "NbF5", "note": "3d5/2 of Nb in NbF5, bonded to 5 F, and to Cu of the surface; counted from free NbF5's Nb bonded to 5 F; its sort is unchecked against measurements", "r²SCAN": -5.06, "RPBE": -5.03, "PBEsol": -4.77}, {"member": "IF5", "note": "3d5/2 of I in IF5, bonded to 4 F, and to Cu of the surface; counted from free IF5's I bonded to 5 F; its own record has a doubt; its sort is unchecked against measurements", "r²SCAN": -6.13, "RPBE": -6.0, "PBEsol": -5.75}, {"member": "TaF5", "note": "4f7/2 of Ta in TaF5, bonded to 5 F, and to Cu of the surface; counted from free TaF5's Ta bonded to 5 F; its sort is unchecked against measurements", "r²SCAN": -4.28, "RPBE": -4.27, "PBEsol": -4.08}], "agreement": {"margin": 0.1, "all methods": {"on_each_member's_sign": {"agree": 3, "disagree": 0}, "on_each_pair's_order": {"agree": 3, "disagree": 0}}, "RPBE against r²SCAN": {"on_each_member's_sign": {"agree": 3, "disagree": 0}, "on_each_pair's_order": {"agree": 3, "disagree": 0}, "mean_difference": 0.0567, "mean_absolute_difference_as_percent_of_the_mean_size": 1.1, "mean_absolute_difference_in_changes_between_members_as_percent_of_their_mean_size": 6.5}, "PBEsol against r²SCAN": {"on_each_member's_sign": {"agree": 3, "disagree": 0}, "on_each_pair's_order": {"agree": 3, "disagree": 0}, "mean_difference": 0.29, "mean_absolute_difference_as_percent_of_the_mean_size": 5.6, "mean_absolute_difference_in_changes_between_members_as_percent_of_their_mean_size": 9.7}}}, {"quantity": "F 1s binding energy from the Fermi level, in eV", "methods_and_checks": ["Plane-wave PAW DFT in VASP 6.6.1, as the difference of total energies with and without a core hole, corrected on a surface for the hole's periodic images. Each functional takes the same structure, which r²SCAN+rVV10 in our DFT code relaxed, mostly from a learned potential's proposal. Each element's binding energies are tied to one measured line, so the functionals' agreement on their size shows little, and it's their changes between members that test them. The runs have a frozen core, and on our test molecules r²SCAN's 2p shifts of Al, Si, P and S were on average 6 to 7% larger than all-electron PySCF's, by up to 0.6 eV, and some metals' were off by as large a share or more. A small shift whose initial- and final-state parts nearly cancel can be off by a larger one. A member with unlike atoms of an element gives the sort that its note names. Unless the quantity names an element, that atom can be of another element from one member to the next, as the one that binds comes first. Outside metals each face has its own zero, its vacuum level, so a change of binding energy between faces includes that of their potentials, and spectra wouldn't show it as it stands. Members can differ in their site and coverage, and their own records have the known errors."], "members": [{"member": "NbF5", "note": "1s of F in NbF5, bonded to Nb; the mean of 4 at 684.61 and 1 at 685.45 in r²SCAN; its own record has a doubt; its sort is unchecked against measurements", "r²SCAN": 684.78, "RPBE": 684.71, "PBEsol": 684.76}, {"member": "IF5", "note": "1s of F in IF5, bonded to 2 Cu of the surface; its own record has a doubt; its sort is unchecked against measurements", "r²SCAN": 683.0, "RPBE": 682.99, "PBEsol": 683.08}, {"member": "TaF5", "note": "1s of F in TaF5, bonded to Ta; the mean of 4 at 684.82 and 1 at 685.66 in r²SCAN; its own record has a doubt; its sort is unchecked against measurements", "r²SCAN": 684.99, "RPBE": 684.94, "PBEsol": 684.94}], "agreement": {"margin": 0.1, "all methods": {"on_each_member's_sign": {"agree": 3, "disagree": 0}, "on_each_pair's_order": {"agree": 3, "disagree": 0}}, "RPBE against r²SCAN": {"on_each_member's_sign": {"agree": 3, "disagree": 0}, "on_each_pair's_order": {"agree": 3, "disagree": 0}, "mean_difference": -0.0433, "mean_absolute_difference_as_percent_of_the_mean_size": 0.0, "mean_absolute_difference_in_changes_between_members_as_percent_of_their_mean_size": 3.0}, "PBEsol against r²SCAN": {"on_each_member's_sign": {"agree": 3, "disagree": 0}, "on_each_pair's_order": {"agree": 3, "disagree": 0}, "mean_difference": 0.00333, "mean_absolute_difference_as_percent_of_the_mean_size": 0.0, "mean_absolute_difference_in_changes_between_members_as_percent_of_their_mean_size": 6.5}}}, {"quantity": "shift from the substrate's own line, of a surface atom that the species has changed, in eV", "methods_and_checks": ["Plane-wave PAW DFT in VASP 6.6.1, as the difference of total energies with and without a core hole, corrected on a surface for the hole's periodic images. Each functional takes the same structure, which r²SCAN+rVV10 in our DFT code relaxed, mostly from a learned potential's proposal. Each element's binding energies are tied to one measured line, so the functionals' agreement on their size shows little, and it's their changes between members that test them. The runs have a frozen core, and on our test molecules r²SCAN's 2p shifts of Al, Si, P and S were on average 6 to 7% larger than all-electron PySCF's, by up to 0.6 eV, and some metals' were off by as large a share or more. A small shift whose initial- and final-state parts nearly cancel can be off by a larger one. A member with unlike atoms of an element gives the sort that its note names. Unless the quantity names an element, that atom can be of another element from one member to the next, as the one that binds comes first. Outside metals each face has its own zero, its vacuum level, so a change of binding energy between faces includes that of their potentials, and spectra wouldn't show it as it stands. Members can differ in their site and coverage, and their own records have the known errors."], "members": [{"member": "NbF5", "note": "2p3/2 of surface Cu bonded to 9 Cu, and to Nb of the species; its sort is unchecked against measurements", "r²SCAN": -0.09, "RPBE": -0.1, "PBEsol": -0.11}, {"member": "IF5", "note": "2p3/2 of surface Cu bonded to 9 Cu, and to F of the species; its own record has a doubt; its sort is unchecked against measurements", "r²SCAN": -0.4, "RPBE": -0.41, "PBEsol": -0.42}, {"member": "TaF5", "note": "2p3/2 of surface Cu bonded to 9 Cu, and to Ta of the species; its sort is unchecked against measurements", "r²SCAN": -0.02, "RPBE": -0.03, "PBEsol": -0.04}], "agreement": {"margin": 0.1, "all methods": {"on_each_member's_sign": {"agree": 1, "disagree": 0, "too_close_to_tell": 2}, "on_each_pair's_order": {"agree": 2, "disagree": 0, "too_close_to_tell": 1}}, "RPBE against r²SCAN": {"on_each_member's_sign": {"agree": 1, "disagree": 0, "too_close_to_tell": 2}, "on_each_pair's_order": {"agree": 2, "disagree": 0, "too_close_to_tell": 1}, "mean_difference": -0.01, "mean_absolute_difference_as_percent_of_the_mean_size": 5.9, "mean_absolute_difference_in_changes_between_members_as_percent_of_their_mean_size": 0.0}, "PBEsol against r²SCAN": {"on_each_member's_sign": {"agree": 1, "disagree": 0, "too_close_to_tell": 2}, "on_each_pair's_order": {"agree": 2, "disagree": 0, "too_close_to_tell": 1}, "mean_difference": -0.02, "mean_absolute_difference_as_percent_of_the_mean_size": 11.8, "mean_absolute_difference_in_changes_between_members_as_percent_of_their_mean_size": 0.0}}}]}